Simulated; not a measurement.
{"formula": "ScMgNiRu", "space_group": "F-43m", "property": "orbital make-up of the electronic states", "method": {"name": "r²SCAN, with Löwdin's projections of the states", "program": "our DFT code", "known_error": "In our tests on 61 crystals, our DFT code and VASP agreed within 0.05 eV on a centre and 1 point on a share nine times in ten, but another choice of orbitals often changes a share by 10 to 60% of itself, and typically moves a centre by 0.1 eV, or by 0.3 for an early metal's d and 0.7 for a metal's p."}, "notes": ["Our DFT code projects the states on free atoms' orbitals, made orthogonal by Löwdin's method, and our own script averages over energy, so counts and shares are approximate.", "A shell's centre is the mean energy of the middle 80% of its filled states, over all its element's atoms, and its marks are the means around their 10% and 90% points. Its count includes its share of the bonds, so a formally empty shell has one too.", "Energies are from the Fermi level, and states are counted down to −12 eV, or −17 for Sc 3d. A shell may have gaps between its marks, so its centre is a mean and needn't be a level. Weight in a distant band can pull a mark far out, and the centre too.", "Densities of states are of both spins, and are converged to about 5%, except beside narrow peaks and in dips. Those at the Fermi level are averaged over about 0.1 eV, so beside a steep edge they take in its tail.", "The rest of the states lies in shells that aren't named, such as most elements' outer s, or in no orbital, as between the atoms. Most metals' empty p shells aren't projected on, so their neighbours' counts and shares take in part of that weight.", "The d shell of Sc is wide enough to take in part of the neighbours' states, so its weight in the filled states and at the Fermi level can be too high."], "structure": {"cell": {"a": 6.224}, "sites": [["Sc", "4a", 0, 0, 0], ["Mg", "4b", 0.5, 0.5, 0.5], ["Ni", "4c", 0.25, 0.25, 0.25], ["Ru", "4d", 0.75, 0.75, 0.75]], "relaxed_in": "r²SCAN", "starting_structure": "a calculated one from the Alexandria database"}, "values": {"filled_shells": {"Sc 3d": {"electrons_per_atom": 1.9, "centre_eV": -2.0, "lower_mark_eV": -3.7, "upper_mark_eV": -0.5}, "Ni 3d": {"electrons_per_atom": 8.9, "centre_eV": -1.64, "lower_mark_eV": -2.6, "upper_mark_eV": -0.8}, "Ru 4d": {"electrons_per_atom": 7.9, "centre_eV": -1.58, "lower_mark_eV": -3.1, "upper_mark_eV": -0.6}}, "states_at_the_fermi_level_per_eV_per_atom": 0.57, "mean_states_per_eV_per_atom_in_ranges_from_the_fermi_level": {"−1.5 to 0 eV": 1.54, "−0.3 to 0 eV": 0.63, "0 to 0.3 eV": 0.47, "0 to 1.5 eV": 0.43}, "shares_at_the_fermi_level_percent": {"Ru 4d": 33, "Ni 3d": 20, "Sc 3d": 18, "the rest": 29}, "states_at_the_fermi_level_per_eV_per_atom_of_its_element": {"Sc 3d": 0.4, "Ni 3d": 0.46, "Ru 4d": 0.76}}, "ground_state": {"method": "r²SCAN", "program": "our DFT code", "energy_above_hull_meV_per_atom": 102, "magnetic_order": "none"}, "notes_on_the_results": {"notes": ["Within 1.5 eV of the Fermi level the density of states, per eV and atom and averaged over about 0.1 eV, is highest (3.36) at −1.00 eV. It stays above half of that from −2.33 to −0.73 eV, which reaches beyond those 1.5 eV. Within 1.5 eV of the Fermi level it is lowest (0.21) at +0.65 eV."]}, "run_times": {"this_property": ["Our DFT code, r²SCAN single point with density of states (4 atoms, 10×10×10 k-mesh, 18×18×18 k-mesh for the density of states): 18 s on 4 vCPUs (Intel Xeon)."]}}